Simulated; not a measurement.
{"formula": "HfNiIrAl", "space_group": "F-43m", "property": "magnetic ground state among collinear orders", "method": {"name": "r²SCAN", "program": "dft", "known_error": "On metals of V to Ni other than oxides and halides in our tests, it told rightly whether a magnet has a net moment or is an antiferromagnet in 82 of 96, made strong magnets' net moments 14% too large on average, and gave moments to 13 of 22 that have no magnetic order. Its competing phases and elements may have used any of our builds. Put on one zero, their energies agreed within 0.13 meV per atom in nine of ten, but about one magnetic run in fifty ended in another state."}, "notes": ["The moments are spins alone, and a site's is that within a sphere whose radius is about 0.4 of its atom's shortest bond.", "The values with spin–orbit coupling rest on a further run, with no atom moved and the spins started along c. All the others leave it out.", "Plain r²SCAN's moments in the antiferromagnetic metals that we tested were about right where the measured ones are large, but 1 to 2 μB too high where those are about 2 μB or less. Plain r²SCAN also gives moments, small or large, to many metals that have no magnetic order."], "caution": "Some of these results are doubtful; see the notes after them.", "structure": {"cell": {"a": 6.195}, "sites": [["Hf", "4a", 0, 0, 0], ["Ni", "4c", 0.25, 0.25, 0.25], ["Ir", "4d", 0.75, 0.75, 0.75], ["Al", "4b", 0.5, 0.5, 0.5]], "relaxed_in": "r²SCAN", "starting_structure": "a calculated one from the Alexandria database"}, "values": {"magnetic_order": "antiferromagnetic", "kind_of_order_is_decided_in_this_method": true, "net_moment_μB_per_formula_unit": 0.0, "site_moments_μB": {"Ni": [0.67, -0.67]}, "with_spin_orbit": {"sizes_of_spin_moments_μB": {"Ni": 0.67}}, "without_it_on_the_same_k_points": {"sizes_of_spin_moments_μB": {"Ni": 0.67}}, "list_of_orders": [{"order": "the ground state's order (spins opposed in half of the Ni–Ni pairs at 4.38 Å)", "energy_meV_per_magnetic_atom": -55}, {"order": "no moments", "energy_meV_per_magnetic_atom": 0}]}, "ground_state": {"method": "r²SCAN", "program": "dft", "energy_above_hull_meV_per_atom": 9}, "notes_on_the_results": {"notes": ["By their coarse meshes of k-points, the list's energies can be several meV off.", "Spins are opposed in half of the Ni–Ni pairs at 4.38 Å and in all at 6.20 Å. The spins form alternating (111) layers, 3.6 Å apart.", "This is the lowest state found from nine collinear starts. The list's distances and energies, per Ni, are from rougher runs with fewer k-points, on the structure relaxed from parallel spins. With the full k-points, and relaxed only where that promised a gain, this state lies 58 meV per Ni below the state without moments. Relaxing this order promised next to no gain, so its structure is the one to which the parallel start relaxed.", "Spin–orbit coupling takes the ground state's density of states at the Fermi level from 0.05 to 0.10 per eV per atom."]}}